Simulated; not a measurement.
{"reaction": "[BH2Et]2 → 2 BH2Et", "what": "Splitting the dimer of ethylborane, in the gas", "ligands": {"Et": "ethyl"}, "about": "Each species is calculated as one uncharged molecule in vacuum, in its lowest form found, whatever its form in a real solid, liquid or vapour. Molecules are chosen to fill series, and some have never been made.", "series": ["Splitting the dimer of MH2Et, in the gas", "Splitting the dimer of BEtZ2, in the gas", "Splitting the dimer of BH2Z, in the gas"], "method": {"program": "The DFT code, in Gaussian basis sets, with all electrons and scalar relativity (X2C).", "structures": "Shapes, conformers and spins were searched with the learned potential OrbMol-v2. The lowest few of each spin were then relaxed in PBE0-D3(BJ), which also gave the harmonic vibrations. That used x2c-TZVPPall on C and H, and the energies' basis on other atoms.", "energies": "Single points on those structures, each with a search for lower electronic states, in x2c-TZVPPall (quadruple zeta from K on) with added diffuse functions, and with no counterpoise correction. Open shells are unrestricted, and so is a singlet where that lowers it. Each species has the spin that is lowest in ωB97M-V, which is the main method. ωB97M(2) is a double hybrid.", "CCSD(T)": "On restricted Hartree–Fock orbitals, in x2c-TZVPPall, plus MP2's change on going to x2c-QZVPPall with added diffuse functions. Hf to Hg instead have cc-pwCVTZ-PP and cc-pwCVQZ-PP, with core potentials. The valence is correlated, with any shells just under it, and the rest is frozen. It isn't extrapolated to a complete basis.", "thermal_terms": "An ideal gas at 1 bar, of rigid rotors with PBE0-D3(BJ)'s unscaled harmonic vibrations. The entropy of modes under about 100 cm⁻¹ is damped by Grimme's formula. Only one conformer counts, so entropies and free energies of floppy molecules are rough. All the methods share these terms, and the spin–orbit shift.", "charges_and_bond_orders": "Intrinsic charges and spin populations come from the DFT code's own form of intrinsic atomic orbitals, and bond orders are Wiberg–Mayer indices in similar orbitals.", "spin_orbit_coupling": "Only degenerate radicals' first-order lowering is counted, from their PBE0 orbitals, or for a free atom from the DFT code's built-in PBE atom."}, "check_against_measurements": "This reaction counts as unchecked, as the check had too few cases like it. On 20 measured enthalpies of splitting dimers (halides of Li, Na, K, Al, Ga, In, Sn and Fe, and Al2Me6), ωB97M-V is off by a mean of 5 kJ/mol (3.1%), and passes the marks that were set beforehand.", "check_of_the_search": "Of 139 random reactions that were searched again, with 2.5 times the effort and other random starts, 0 of 263 species and 2 of 32 saddles came out over 4 kJ/mol lower. The largest fall in a barrier was 41 kJ/mol (13%). The reaction enthalpies moved by a mean of 0.1 kJ/mol (0.04%). That leaves out 1 whose repeat hadn't ended.", "products_less_reactants": {"enthalpy_at_298_K_kJ_per_mol": {"ωB97M-V": 130.3, "PBE0-D3(BJ)": 153.0, "r²SCAN-D4": 146.6, "ωB97M(2)": 133.9, "CCSD(T)": 132.4}, "agreement": "The 5 values agree on its sign. They span 23 kJ/mol, or 17% of ωB97M-V's.", "its_parts_kJ_per_mol": {"ωB97M-V electronic energy": 149.8, "spin–orbit shift": 0.0, "PBE0-D3(BJ) zero-point energy": -25.2, "heating to 298 K": 5.7}, "PBE0-D3(BJ)_entropy_at_298_K_J_per_mol_K": 199, "ωB97M-V_Gibbs_energy_at_1_bar_kJ_per_mol": {"298 K": 71, "500 K": 30, "700 K": -12}, "D3(BJ)_dispersion's_part_of_PBE0's_value_kJ_per_mol": 11.5}, "ceilings_on_the_rate": {"method": "A rough ceiling, as no path was searched: the equilibrium constant, times the rate at which the two products would rejoin if every collision of hard spheres 5 Å across did so, and at most kT/h. A barrier to rejoining, a change of spin or the need to line up makes the real rate lower, perhaps by powers of ten. It's the forward rate alone, in the high-pressure limit, so a small molecule at a reactor's pressure can be far slower, and a surface far faster. The rates aren't checked against measurements, and an error of 10 kJ/mol changes one 8-fold at 300 °C. The methods share their entropies, whose error can be tenfold too, and isn't in the spread.", "200 °C": {"log10_of_the_rate_per_s": {"ωB97M-V": 5.7, "PBE0-D3(BJ)": 3.2, "r²SCAN-D4": 3.9, "ωB97M(2)": 5.3, "CCSD(T)": 5.5}, "spread_across_methods_in_powers_of_ten": 2.5, "in_ωB97M-V": {"set_by": "the products' parting", "ΔH_kJ_per_mol": 131, "log10_of_the_prefactor_of_exp(−ΔH/RT)_per_s": 20.2}}, "300 °C": {"log10_of_the_rate_per_s": {"ωB97M-V": 8.3, "PBE0-D3(BJ)": 6.2, "r²SCAN-D4": 6.8, "ωB97M(2)": 7.9, "CCSD(T)": 8.1}, "spread_across_methods_in_powers_of_ten": 2.1, "in_ωB97M-V": {"set_by": "the products' parting", "ΔH_kJ_per_mol": 131, "log10_of_the_prefactor_of_exp(−ΔH/RT)_per_s": 20.2}}, "400 °C": {"log10_of_the_rate_per_s": {"ωB97M-V": 10.0, "PBE0-D3(BJ)": 8.3, "r²SCAN-D4": 8.8, "ωB97M(2)": 9.7, "CCSD(T)": 9.9}, "spread_across_methods_in_powers_of_ten": 1.8, "in_ωB97M-V": {"set_by": "the products' parting", "ΔH_kJ_per_mol": 131, "log10_of_the_prefactor_of_exp(−ΔH/RT)_per_s": 20.2}}}, "species": [{"species": "[BH2Et]2", "name": "ethylborane dimer", "formula": "C4H14B2", "spin": "singlet", "starts_relaxed": {"by the learned potential": 64, "by DFT, until clearly higher": 3}, "in_PBE0-D3(BJ)": {"bonds_to_the_centre": [{"ligand": "H", "count": 2, "binds": "bridging", "distances_Å": {"B–H": [1.32, 1.32]}, "sum_of_those_bonds'_orders": 0.93, "ligand's_intrinsic_charge_e": 0.16}, {"ligand": "H", "count": 2, "distances_Å": {"B–H": 1.195}, "bond_order": 0.96, "relaxed_force_constant_N_per_m": 371, "ligand's_intrinsic_charge_e": 0.03}, {"ligand": "Et", "count": 2, "distances_Å": {"B–C": 1.577}, "bond_order": 1.02, "relaxed_force_constant_N_per_m": 361, "ligand's_intrinsic_charge_e": -0.1}], "angles_degrees": {"C–B–H": [112, 120], "H–B–H": [96, 107]}, "distance_between_the_centres_Å": 1.774, "bond_order_between_the_centres": 0.68, "centre's_charge_e": {"intrinsic": -0.1, "Bader": 1.85}, "dipole_moment_D": 0.0, "highest_filled_level_eV": -8.45, "orbital_gap_eV": 8.24, "zero_point_energy_kJ_per_mol": 468.7, "entropy_at_298_K_J_per_mol_K": 364, "strongest_harmonic_infrared_bands_[cm⁻¹,km/mol]": [[1133, 90], [1714, 558], [2620, 178], [3045, 75], [3113, 138]], "atoms_Å": "B 0.000 0.000 0.000; H -1.159 -0.088 0.627; H 0.691 -0.885 0.408; C -0.367 2.572 -0.553; C 0.549 1.478 -0.024; H -1.288 2.641 0.031; H 0.116 3.551 -0.523; H -0.662 2.382 -1.587; H 0.869 1.720 0.997; H 1.484 1.465 -0.597; B -1.620 -0.465 -0.551; H -0.462 -0.376 -1.178; H -2.312 0.419 -0.960; C -1.252 -3.038 0.001; C -2.169 -1.944 -0.527; H -0.957 -2.848 1.036; H -1.736 -4.017 -0.029; H -0.332 -3.106 -0.583; H -3.104 -1.931 0.047; H -2.489 -2.185 -1.548"}}, {"species": "BH2Et", "name": "ethylborane", "formula": "C2H7B", "spin": "singlet", "starts_relaxed": {"by the learned potential": 24, "by DFT, until clearly higher": 1}, "in_PBE0-D3(BJ)": {"bonds_to_the_centre": [{"ligand": "H", "count": 2, "distances_Å": {"B–H": 1.199}, "bond_order": 0.98, "relaxed_force_constant_N_per_m": 365, "ligand's_intrinsic_charge_e": 0.01}, {"ligand": "Et", "count": 1, "distances_Å": {"B–C": 1.548}, "bond_order": 1.08, "relaxed_force_constant_N_per_m": 377, "ligand's_intrinsic_charge_e": -0.1}], "angles_degrees": {"C–B–H": [120, 121], "H–B–H": [118]}, "centre's_charge_e": {"intrinsic": 0.07, "Bader": 1.93}, "dipole_moment_D": 0.71, "highest_filled_level_eV": -8.78, "orbital_gap_eV": 7.53, "zero_point_energy_kJ_per_mol": 221.7, "entropy_at_298_K_J_per_mol_K": 282, "strongest_harmonic_infrared_bands_[cm⁻¹,km/mol]": [[1334, 36], [2561, 112], [2637, 148], [3048, 42], [3118, 56]], "atoms_Å": "B 0.000 0.000 0.000; H 0.397 0.589 0.966; H -1.183 -0.094 -0.163; C 2.452 -0.670 -0.707; C 0.976 -0.562 -1.062; H 2.613 -1.421 0.070; H 3.064 -0.953 -1.566; H 2.834 0.277 -0.321; H 0.593 -1.491 -1.498; H 0.837 0.167 -1.884"}}], "notes_on_the_results": {"remarks": ["The dimer is bridged by 2 H."]}, "run_times": ["search over shapes, conformers and spins, with the learned potential OrbMol-v2, 2 runs (10 to 20 atoms): 18 to 118 s each on 4 vCPUs (AMD EPYC).", "PBE0-D3(BJ) relaxations and vibrations, in the DFT code (20 atoms): 77 s on 8 vCPUs (AMD EPYC).", "single points in four functionals, with PBE0's charges and bond orders, in the DFT code (20 atoms): 84 s on 8 vCPUs (AMD EPYC).", "PBE0-D3(BJ) relaxations and vibrations, in the DFT code (10 atoms): 50 s on 4 vCPUs (AMD EPYC).", "single points in four functionals, with PBE0's charges and bond orders, in the DFT code (10 atoms): 58 s on 4 vCPUs (AMD EPYC).", "CCSD(T) in a triple-zeta basis, and MP2 in a quadruple-zeta one, in the DFT code (20 atoms): 246 s on 16 vCPUs (AMD EPYC).", "CCSD(T) in a triple-zeta basis, and MP2 in a quadruple-zeta one, in the DFT code (10 atoms): 14 s on 8 vCPUs (AMD EPYC)."]}